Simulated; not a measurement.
{"formula": "TaNb4W3", "space_group": "Pmna", "property": "optical response and colour of a metal", "method": {"name": "r²SCAN", "program": "dft", "known_error": "In our tests on 21 metals, its reflectance near 633 nm missed the measured one by 4 percentage points in the median, but by 19 to 28 in copper, TiN and AuAl₂, and in an earlier test by 38 in VN."}, "notes": ["The spectrum is that of independent particles, without local fields or spin–orbit coupling. The free electrons' damping isn't calculated, but taken as 0.1 eV. The transitions between bands are smeared by 0.1 eV, and their lifetimes, which would smooth peaks and dips, are left out.", "A reflectance is a flat surface's at normal incidence, and the colour is that of its mirror reflection in daylight. They and ε are means over polarisations. The film is free-standing and has that mean ε, and the sunlight is AM1.5G. The sphere is far smaller than the wavelength, and a value for a range is a mean over photon energy.", "The lowest plasmon is taken as the first energy at which ε₁ rises through zero with an ε₂ under 2, or under 5 if that zero is sharp. The strongest peak of energy loss can lie far higher. Over 8 eV ε₁ often grazes zero, so the plasmon can be many eV wide, and another zero could have counted. Its energy hasn't been tested against measurement."], "values": {"unscreened_plasma_energy_of_free_electrons_eV": 7.62, "polarisation_of_plasmon_and_onset": "none, as they are those of the mean ε", "lowest_plasmon_eV": 10.49, "interband_onset_eV": null, "reflectance_percent": {"450 nm": 54, "550 nm": 56, "633 nm": 57, "650 nm": 58}, "permittivity_at_633_nm": {"ε1": -2.2, "ε2": 22}, "interband_ε2": {"0.5 eV": 44, "0.75 eV": 22, "1 eV": 17, "1.25 eV": 17, "1.5 eV": 20, "2 eV": 21, "3 eV": 20, "5 eV": 23}, "plasmonic_quality_−ε1/ε2_at_633_nm": 0.1, "colour_CIELAB": {"L*": 80, "a*": 0, "b*": 2, "C*": 2}, "sunlight_absorbed_by_an_opaque_piece_percent": 33, "daylight_through_a_10_nm_film_percent": 20, "width_of_hyperbolic_range_eV": 0.0, "absorption_of_a_small_sphere_in_water_um2_per_um3": {"400 to 700 nm": 12, "700 to 1350 nm": 4.7}, "mean_interband_ε2_from_800_to_2500_nm": 21}, "structure": {"cell": {"a": 6.462, "b": 6.49, "c": 6.503}, "sites": [["Ta", "2a", 0, 0, 0], ["Nb", "2b", 0.5, 0, 0], ["Nb", "2c", 0.5, 0.5, 0], ["Nb", "4g", 0.25, 0.2547, 0.25], ["W", "2d", 0, 0.5, 0], ["W", "4g", 0.25, 0.7468, 0.25]], "relaxed_in": "r²SCAN", "starting_structure": "a calculated one from the Alexandria database"}, "ground_state": {"method": "r²SCAN", "program": "dft", "energy_above_hull_meV_per_atom": 28, "magnetic_order": "none"}, "notes_on_the_results": {"notes": ["The free electrons' plasma energy is 7.62 eV (7.7 along a, 7.6 along b and 7.6 along c). The mean ε₁ first rises through zero at 3.84 eV, but with an ε₂ of 14 that is too damped to count as a plasmon. The lowest zero that is sharp, or has little loss, is the plasmon at 10.49 eV.", "Up to 8 eV, the mean ε₂ of the transitions between bands has local peaks of 22 at 1.8 eV and 23 at 5.2 eV. It is already over 1 at 0.3 eV, the lowest energy that is looked at, so no onset is given. A clear window, in which it stays under 1 just above the plasmon, is looked for only where the plasmon lies under 5 eV.", "Between 0.5 and 5 eV, a small sphere of it in water absorbs with its most prominent peak at 4.00 eV, where its cross-section for each volume is 28 μm² per μm³ and ε is 0.97 + 14i for the polarisation that absorbs most. The sphere's plasmon needs ε₁ near −3.5 and a small ε₂."]}, "run_times": {"this_property": ["r²SCAN single point with independent-particle optics (16 atoms, 250 k-points, 273 bands, k·p interpolation between the k-points): 88 s on 16 vCPUs (Intel Xeon)."]}}